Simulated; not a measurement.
{"material": "amorphous Ge₄₄In₁₁Se₂₇Te₁₈", "family": "selector and phase-change alloys", "design": {"base": "Ge", "second": "Se", "second_percent": 27, "third": "In", "third_percent": 11, "fourth": "Te", "fourth_percent": 18}, "nominal_atomic_percent": {"Ge": 44.0, "In": 11.0, "Se": 27.0, "Te": 18.0}, "method": "One cell of this glass, which learned potentials quenched from the melt and DFT then relaxed. One cell's values scatter about the glass's. The melts were cooled under a load, which was chosen to bring six trial glasses near their measured densities. So fast a quench leaves more disorder than a real glass has, and the composition may really crystallise or unmix. VASP then calculated the cells in r²SCAN+rVV10 at one k-point, without spin. A learned potential proposes how the ions follow a strain or a field, and directions in which it slides are pinned. That can leave one cell's modulus a fifth too high. The moduli are Voigt's averages, an upper bound. Neighbours are counted within 0.4 Å of the sum of their covalent radii but not across four-membered rings, and their means are over the atoms. The mean bond length averages each kind of bond's median. The formation energy is from the elements' crystals and molecules, with no correction. The electrons' responses are plain r²SCAN's. The spectrum is of independent electrons on a finer mesh, with the empty bands raised by HSE06's shift. Tauc's line is fitted where α is 100,000 to 400,000 per cm. The index is at 1550 nm, from that spectrum alone. The index leaves out the defects' absorption, below the Tauc gap or under 0.25 eV in r²SCAN. A nearly gapless cell's index can be a fifth from the others'.", "check_against_measurements": {"summary": "Against measurements on chalcogenide films and glasses, this method's mean error, and its root-mean-square error in a change, were: density 3% low and 4% (32 cases, and 1 with no value); Young's modulus 14% low and 20% (32 cases); index 7% high and 11% (18 cases); dielectric constant κ 4% high and 24% (8 cases, and 2 with no value); Tauc gap 22% low and 29% (27 cases). Over amorphous materials of all sorts, they were 1% high and 2% for 50 bond lengths, and 1% high and 13% for 53 coordination numbers. Between like materials the Tauc gap did no better than predicting no change. There were too few cases to judge dielectric constant κ. No formation energy or thermal conductivity was compared.", "properties": {"density": {"bar": "met", "least_change_taken_as_resolved": "10%"}, "Young's modulus": {"bar": "missed, with an error in a change of 20%, against a bar of 13% and 44% for predicting no change", "least_change_taken_as_resolved": "22%"}, "refractive index": {"bar": "missed, with an error in a change of 11%, against a bar of 3.5% and 22% for predicting no change", "least_change_taken_as_resolved": "13%"}, "mean bond length": {"bar": "missed, with an error in a change of 2.7% among films, against a bar of 2% and 22% for predicting no change", "least_change_taken_as_resolved": "4%"}, "mean coordination number": {"bar": "missed, with an error in a change of 13% (15% among films), against a bar of 10% and 69% for predicting no change", "least_change_taken_as_resolved": "17%"}}, "failed": {"Tauc gap, between like materials": "an error in a change of 29%, against a bar of 9% and 24% for predicting no change"}}, "atoms_in_the_cell": {"Ge": 44, "In": 10, "Se": 27, "Te": 18}, "density_g_per_cm3": 5.352, "youngs_modulus_gpa": 37.461, "mean_coordination": 3.313, "mean_bond_length_angstrom": 2.646, "formation_energy_ev_per_atom": -0.105, "refractive_index": 4.04, "tauc_gap_ev": 0.572, "bulk_modulus_gpa": 26.761, "shear_modulus_gpa": 14.787, "hse06_gap_between_levels_at_gamma_ev": 0.691, "failures": ["It gave no response to a field. Its ε∞ was very uneven or far too large, as a level in the gap can make it, and is left out."], "structure_from_the_learned_potential": {"cubic_cell_side_angstrom": 14.052, "positions_angstrom": {"Ge": [[3.795, 11.428, 3.389], [0.7, 0.856, 0.455], [1.213, 11.252, 2.991], [10.721, 8.063, 10.977], [5.607, 11.202, 8.739], [6.982, 6.28, 12.138], [6.395, 13.896, 13.553], [10.677, 10.445, 7.718], [13.382, 13.421, 10.645], [10.02, 8.239, 8.607], [12.031, 14.013, 2.312], [9.21, 12.037, 8.847], [3.192, 3.054, 7.483], [11.049, 5.643, 13.885], [9.322, 7.105, 12.836], [6.305, 2.361, 13.925], [6.229, 0.246, 3.29], [13.814, 9.259, 13.011], [3.022, 6.36, 0.019], [6.15, 8.744, 8.596], [10.017, 12.53, 1.594], [2.682, 11.76, 13.573], [5.753, 4.253, 1.487], [5.555, 6.445, 0.293], [8.606, 7.418, 3.161], [11.908, 7.019, 7.585], [9.807, 0.782, 12.716], [10.46, 5.719, 4.951], [13.131, 7.383, 11.298], [10.127, 0.331, 8.743], [7.55, 12.336, 1.102], [14.015, 0.344, 8.283], [3.959, 11.044, 6.827], [6.585, 2.486, 10.431], [3.944, 5.566, 8.044], [8.544, 2.461, 4.441], [1.707, 8.441, 0.369], [6.729, 11.809, 3.449], [7.372, 4.98, 6.764], [0.296, 9.768, 6.813], [9.478, 9.38, 13.858], [3.692, 3.333, 2.629], [7.962, 7.39, 7.405], [2.492, 3.156, 4.9]], "In": [[10.218, 3.495, 1.283], [3.427, 0.866, 11.349], [6.556, 0.738, 7.426], [1.182, 13.332, 6.163], [3.548, 8.616, 11.238], [13.857, 5.157, 2.676], [7.943, 11.142, 11.081], [3.663, 6.854, 3.638], [13.234, 3.286, 6.014], [10.34, 10.019, 5.141]], "Se": [[2.744, 6.186, 11.709], [7.256, 10.424, 13.706], [11.704, 3.872, 3.696], [12.843, 10.902, 8.492], [4.634, 12.724, 12.228], [8.233, 1.327, 2.147], [7.967, 8.701, 5.283], [12.326, 1.548, 0.407], [11.201, 4.735, 7.201], [3.748, 13.042, 5.34], [5.143, 5.73, 5.889], [3.81, 8.099, 8.471], [11.352, 1.098, 10.695], [1.09, 8.835, 2.666], [13.723, 11.551, 4.846], [1.917, 11.231, 8.007], [10.468, 10.097, 1.848], [12.12, 7.655, 5.215], [6.369, 8.567, 11.071], [3.551, 9.54, 4.991], [8.549, 2.117, 8.383], [1.061, 5.189, 5.028], [7.756, 13.866, 11.523], [6.12, 1.939, 5.078], [4.563, 3.025, 12.266], [0.868, 1.018, 11.919], [3.847, 9.583, 13.999]], "Te": [[6.317, 5.012, 9.303], [1.801, 4.035, 0.847], [7.381, 12.131, 6.978], [0.144, 7.08, 8.873], [13.757, 12.335, 1.001], [1.464, 10.669, 11.364], [4.018, 0.775, 1.895], [6.165, 8.147, 2.228], [11.815, 0.635, 6.768], [0.695, 2.939, 8.487], [3.934, 0.52, 8.543], [9.361, 12.61, 4.169], [7.786, 4.727, 3.094], [8.423, 3.264, 12.407], [12.628, 4.882, 11.957], [0.608, 1.424, 4.142], [10.804, 10.606, 11.9], [12.494, 7.206, 1.368]]}}, "structure_relaxed_by_dft": {"cubic_cell_side_angstrom": 13.962, "positions_angstrom": {"Ge": [[3.796, 11.357, 3.314], [0.877, 0.584, 0.327], [1.196, 11.14, 2.925], [10.624, 8.157, 10.852], [5.619, 11.061, 8.777], [6.982, 6.277, 12.127], [6.388, 13.798, 13.541], [10.687, 10.401, 7.503], [13.272, 13.296, 10.602], [9.967, 8.225, 8.457], [12.0, 0.038, 2.231], [9.35, 11.888, 8.933], [3.186, 3.014, 7.486], [10.942, 5.519, 13.723], [9.31, 7.175, 12.793], [6.249, 2.361, 13.851], [6.087, 0.3, 3.273], [13.63, 9.266, 12.88], [2.944, 6.314, 13.912], [6.186, 8.634, 8.593], [9.854, 12.601, 1.69], [2.61, 11.852, 13.438], [5.733, 4.258, 1.489], [5.465, 6.412, 0.285], [8.302, 7.55, 3.066], [11.833, 6.932, 7.47], [9.892, 0.832, 12.729], [10.403, 5.53, 4.874], [13.021, 7.42, 11.133], [10.09, 0.338, 8.762], [7.418, 12.171, 1.211], [13.923, 0.271, 8.24], [4.051, 10.869, 6.737], [6.58, 2.438, 10.401], [3.912, 5.5, 8.274], [8.479, 2.442, 4.406], [1.609, 8.389, 0.331], [6.642, 11.838, 3.637], [7.274, 4.912, 6.605], [0.396, 9.543, 6.65], [9.619, 9.458, 13.785], [3.641, 3.457, 2.657], [7.926, 7.298, 7.295], [2.485, 3.128, 4.921]], "In": [[10.172, 3.28, 1.197], [3.451, 0.904, 11.23], [6.522, 0.703, 7.369], [1.177, 13.127, 6.143], [3.447, 8.636, 11.153], [13.774, 5.165, 2.69], [7.711, 11.016, 11.021], [3.595, 6.604, 3.62], [13.141, 3.198, 6.008], [10.278, 10.003, 4.885]], "Se": [[2.65, 6.176, 11.55], [7.294, 10.252, 13.746], [11.733, 3.708, 3.646], [12.856, 10.658, 8.368], [4.666, 12.691, 12.143], [8.045, 1.365, 2.137], [7.804, 8.749, 5.273], [12.494, 1.555, 0.343], [11.075, 4.651, 7.19], [3.735, 12.917, 5.299], [4.958, 5.618, 5.984], [3.799, 8.082, 8.449], [11.359, 1.21, 10.637], [1.179, 8.685, 2.673], [13.591, 11.417, 4.749], [1.963, 11.053, 7.879], [10.535, 10.186, 1.984], [12.044, 7.471, 5.098], [6.235, 8.457, 11.078], [3.493, 9.407, 4.888], [8.506, 2.107, 8.34], [1.071, 5.164, 5.067], [7.835, 13.728, 11.595], [6.06, 1.987, 5.073], [4.513, 3.07, 12.197], [0.885, 0.998, 11.756], [3.707, 9.636, 13.883]], "Te": [[6.424, 4.963, 9.264], [1.75, 4.018, 0.825], [7.382, 12.04, 7.037], [0.179, 7.047, 8.718], [13.561, 12.126, 0.933], [1.401, 10.732, 11.245], [3.864, 0.806, 1.981], [5.821, 8.169, 2.256], [11.726, 0.588, 6.713], [0.661, 2.894, 8.505], [3.882, 0.465, 8.452], [9.24, 12.769, 4.301], [7.785, 4.802, 3.024], [8.393, 3.256, 12.384], [12.459, 4.925, 11.666], [0.653, 1.338, 4.153], [10.751, 10.758, 11.63], [12.39, 7.135, 1.291]]}}, "run_times": ["melt and quench on a learned NEP in LAMMPS, and an anneal on PET-MAD-S 1.6, 6 runs (99 to 101 atoms): 799 to 1,548 s each on 4 vCPUs (AMD EPYC, Intel Xeon).", "r²SCAN+rVV10 relaxation in VASP, 6 runs (99 to 101 atoms): 584 to 2,550 s each on 16 vCPUs (AMD EPYC, Intel Xeon).", "r²SCAN response to a field in VASP, 3 runs (99 to 101 atoms): 1,463 to 3,033 s each on 16 vCPUs (AMD EPYC).", "r²SCAN+rVV10 force constants in VASP, 3 runs (99 to 101 atoms): 410 to 561 s each on 16 vCPUs (AMD EPYC, Intel Xeon).", "r²SCAN+rVV10 elastic constants in VASP, 6 runs (99 to 101 atoms): 850 to 1,170 s each on 16 vCPUs (AMD EPYC).", "HSE06 levels in VASP, 4 runs (99 to 101 atoms): 108 to 178 s each on 16 vCPUs (AMD EPYC, Intel Xeon).", "r²SCAN optical spectrum in VASP, 4 runs (99 to 101 atoms): 343 to 748 s each on 16 vCPUs (AMD EPYC, Intel Xeon).", "r²SCAN response to a field in VASP, with no result: 57 s on 16 vCPUs (Intel Xeon)."]}